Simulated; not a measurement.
{"property": "XPS core-level shifts at a defect", "host": "α-Al₂O₃", "formula": "Al2O3", "space_group": "R-3c", "defect": "Ge on a site of Al next to Ge on a site of Al", "symbol": "Ge_Al–Ge_Al(0)", "charge": 0, "series": ["Core-level shifts of Ge in α-Al₂O₃", "Core-level shifts of the host's atoms around a guest on a site of Al next to Ge on a site of Al in α-Al₂O₃"], "method": "Every value is calculated by DFT, and not measured, in the plane-wave PAW program VASP 6.6.1. The cell has 190 sites, on a lattice from r²SCAN in our DFT code, with one mean-value k-point, a cutoff of 410 eV, a finer grid for the density than usual and the PAW files Al_GW, Ge_d_GW and O. The start is the lowest state of this charge in an earlier search of many sites, shapes and spins, in r²SCAN and HSE06. Its relaxation is in the meta-GGA r²SCAN, as a closed shell. That state's bonds, charges and core levels are used to choose at most three atoms, within 5.5 Å of the defect. On that structure, r²SCAN, the screened hybrid HSE06 and the GGA PBEsol give each one's binding energy as the difference of two total energies (ΔSCF), without and with a whole core hole. Its electron leaves the cell, the valence electrons relax, and the atoms and the other core electrons are held. The hole has no spin, and there is no spin–orbit coupling. Such an energy holds a constant of the PAW file, so only its shift is given, from a reference in the same supercell. Our own code aligns each cell with the perfect one by its far atoms' core levels, and takes out the potential of a charged defect's images, as Kumagai and Oba's point charges (Phys. Rev. B 89, 195205) in the crystal's calculated static permittivity. Bader charges are from critic2, with the smooth valence density summed in the whole density's basins, so they can differ from all-electron ones. The warm-ups start from neutral atoms' density, which in a charged cell draws a harmless warning from VASP's mixer (BRMIX).", "definitions": "A positive shift is to a higher binding energy. It's that between two peaks of one sample, with one Fermi level, in the limit of few defects. A defect that moves the Fermi level also moves all the peaks together, which isn't counted. A charged defect's own potential is counted, with no screening by free carriers or by a nearby defect of the other sign. The initial-state part is from the Kohn–Sham core level in the ground state, and the screening part is the rest, which is negative where the electrons screen the hole better than at the reference. The final state is the one that an SCF with a closed shell reached, and there are no satellites, widths or intensities. Few atoms lie beside a dilute defect, so a shift doesn't show that its peak could be seen. A small v is a vacancy.", "lab_check": "This method missed its lab check, whose mark was a mean miss of 25%. On 36 shifts of a host's atom with one or two known bonds changed, r²SCAN's mean miss was 0.63 eV, or 56% of the measured shifts' mean size (59% in HSE06 and 52% in PBEsol). Of the 34 that were measured at 0.3 eV or more, it gave 33 the right sign and 1 almost no shift, but it gave the smaller shift of Si–H in silicon the wrong sign. All are lines of O, C, Si, Ge or As, so no metal's line was checked, and none was measured at a lone defect in a bulk crystal. They are of the same bond at a surface, at an interface or in a film, where its strain, screening and charge differ. Our shift was too large in 13 of the 14 where our defect was charged (mostly O–H), and too small in 15 of the 22 where it was neutral. On 6 shifts between two forms of a guest, mostly in heavily doped or implanted samples, r²SCAN's mean miss was 2.55 eV (89%), with every sign right. Most of that miss is from two shifts in SiO₂ between forms of opposite charge, which it made about 2.5 times too large.", "known_error": "In our tests in r²SCAN, a cell about twice as large moved 35 shifts at 16 charged defects by a mean 0.02 eV (1.5% of their mean size) and at most 0.08, and 12 shifts at 6 neutral ones by a mean 0.04 eV (6%) and at most 0.15, at a deep defect in silicon. A cutoff of 600 eV with harder PAW files for the light elements moved 20 shifts by a mean 0.01 eV (0.7%). Like atoms' core levels in the perfect cells differ by up to 0.04 eV, and mostly by under 0.01, so a shift of under 0.1 eV means little. Searching 61 defects again, with three times the random moves, found a lower state at 7 of their 183 stable charges (4%).", "lines": [{"line": "Ge 2p", "atom": "Ge1", "which": "the defect's own Ge", "neighbours_in_r²SCAN": "6 O at 2.04 to 2.39 Å", "Bader_charge_in_r²SCAN_e": 1.37, "against": "the line of Ge_Al(+1) in the same crystal", "shift_eV": {"r²SCAN": -2.49, "HSE06": -2.4, "PBEsol": -2.33}, "agreement_between_methods": "The three methods agree on the sign. They span 0.16 eV, or 7% of their mean size.", "parts_in_r²SCAN_eV": {"initial_state": -2.39, "screening": -0.1}, "alignment_and_images_included_in_r²SCAN_eV": -0.34, "reference_sites_in_r²SCAN": [{"neighbours": "6 O at 1.85 to 1.96 Å", "Bader_charge_e": 2.52}]}, {"line": "Ge 2p", "atom": "Ge2", "which": "the defect's own Ge", "neighbours_in_r²SCAN": "6 O at 1.90 to 1.91 Å", "Bader_charge_in_r²SCAN_e": 2.53, "against": "the line of Ge_Al(+1) in the same crystal", "note": "With the hole the lowest empty level lies only 0.17 eV in PBEsol above the highest filled one, at this k-point. So some charge may have fallen towards that hole, or another final state may lie close by, and this shift is less sure.", "shift_eV": {"r²SCAN": -0.72, "HSE06": -0.72, "PBEsol": -0.7}, "agreement_between_methods": "The three methods agree on the sign. They span 0.02 eV, or 3% of their mean size.", "parts_in_r²SCAN_eV": {"initial_state": -0.68, "screening": -0.04}, "alignment_and_images_included_in_r²SCAN_eV": -0.34, "reference_sites_in_r²SCAN": [{"neighbours": "6 O at 1.85 to 1.96 Å", "Bader_charge_e": 2.52}]}, {"line": "O 1s", "atom": "O6", "which": "the O whose bonds the defect changes most, or one of several such, which is on or near a site of its own, 1.9 Å from the nearest part of the defect", "neighbours_in_r²SCAN": "2 Al at 1.83 to 1.87 Å and 1 Ge at 1.91 Å", "Bader_charge_in_r²SCAN_e": -1.52, "against": "the line of O in the perfect crystal", "shift_eV": {"r²SCAN": -0.35, "HSE06": -0.32, "PBEsol": -0.33}, "agreement_between_methods": "The three methods agree on the sign. They span 0.03 eV, or 9% of their mean size.", "parts_in_r²SCAN_eV": {"initial_state": 0.17, "screening": -0.52}, "alignment_and_images_included_in_r²SCAN_eV": 0.0, "reference_sites_in_r²SCAN": [{"neighbours": "4 Al at 1.86 to 1.97 Å", "Bader_charge_e": -1.68}]}], "structure_in_r²SCAN": {"shape": "One Ge lies 0.38 Å from a 6-fold site of Al, with 6 O at 2.04 to 2.39 Å. One Ge lies on a 6-fold site of Al, with 6 O at 1.90 to 1.91 Å. Those two atoms are 2.93 Å apart.", "largest_force_eV_per_Å": 0.03, "triplet_above_the_closed_shell_at_this_structure_and_k_point_eV": 2.8, "nearest_and_most_shifted_atoms": {"columns": "atom, x, y and z (Å from the defect's middle), Bader charge (e), and initial-state shift (eV; Al 2p, Ge 2p and O 1s) from its own site in the perfect crystal, or for one of the defect's own atoms from its reference", "rows": ["Ge1 0.000 0.000 1.467 +1.37 -2.39", "Ge2 0.001 0.000 -1.467 +2.53 -0.68", "O3 1.643 0.106 -2.412 -1.55 +0.55", "O4 -0.913 1.370 -2.412 -1.55 +0.55", "O5 -0.730 -1.476 -2.412 -1.55 +0.55", "O6 0.753 1.355 -0.352 -1.52 +0.17", "O7 0.796 -1.329 -0.351 -1.52 +0.17", "O8 -1.549 -0.025 -0.351 -1.52 +0.17", "O9 -1.090 -1.645 1.968 -1.60 -0.46", "O10 -0.880 1.767 1.968 -1.60 -0.46", "O11 1.970 -0.122 1.968 -1.60 -0.46", "Al12 2.425 1.400 -1.097 +2.52 -0.03", "Al13 -0.001 -2.800 -1.097 +2.52 -0.03", "Al14 -2.425 1.401 -1.097 +2.52 -0.03", "Al15 -2.393 -1.401 0.596 +2.52 +0.00", "Al16 -0.017 2.773 0.596 +2.52 +0.00", "O17 -0.719 4.114 1.911 -1.68 -0.30", "O18 3.922 -1.434 1.910 -1.68 -0.30"]}, "references": {"Ge_Al(+1)": "One Ge lies on a 6-fold site of Al, with 6 O at 1.85 to 1.96 Å."}, "primitive_cell_Å": ["-4.7596 0.0000 0.0000", "2.3798 -4.1219 0.0000", "-2.3798 1.3740 4.3321"], "supercell_matrix": [[-2, -3, -1], [0, 2, -1], [3, 0, -1]], "nearest_image_Å": 12.7}, "run_times": ["r²SCAN relaxation in VASP, with core levels and a triplet's single point, 2 runs (190 atoms): 601 to 1,007 s each on 16 vCPUs (AMD EPYC).", "r²SCAN relaxation of the perfect cell in VASP, with core levels (190 atoms): 185 s on 16 vCPUs (Intel Xeon).", "r²SCAN single point in VASP, and its Bader charges in critic2, 3 runs (190 atoms): 328 to 443 s each on 16 vCPUs (AMD EPYC, Intel Xeon).", "r²SCAN single points without a core hole and with each, in VASP, from a semilocal warm-up, 3 runs (190 atoms): 386 to 1,190 s each on 16 vCPUs (AMD EPYC).", "HSE06 single point without a core hole, in VASP, from a semilocal warm-up, 3 runs (190 atoms): 898 to 1,211 s each on 16 vCPUs (AMD EPYC).", "HSE06 single point with a core hole, in VASP, from a semilocal warm-up, 5 runs (190 atoms): 1,063 to 1,306 s each on 16 vCPUs (AMD EPYC, Intel Xeon).", "PBEsol single points without a core hole and with each, in VASP, from a semilocal warm-up, 3 runs (190 atoms): 163 to 452 s each on 16 vCPUs (AMD EPYC).", "PBEsol single point without a core hole, in VASP, from a semilocal warm-up (190 atoms): 137 s on 16 vCPUs (AMD EPYC)."]}